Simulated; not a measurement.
{"formula": "Lu", "space_group": "P6_3/mmc", "property": "relaxed structure and ground state", "method": {"name": "B3LYP", "program": "dft", "in_general": "The crystal is relaxed with density functional theory in a plane-wave PAW code, using B3LYP, a hybrid functional that was fitted to molecules, with a fifth of exact exchange, with spin. DFT starts from a learned potential's guess (PET-MAD or PET-OMat) where that lies near the starting structure, and from the starting structure too where the guess goes far. A few collinear magnetic orders are tried wherever a moment survives, and the relaxation keeps the starting symmetry unless such an order lowers it. All this is at 0 K, for perfectly ordered crystals, without zero-point energy, spin–orbit coupling, a Hubbard U or long-range dispersion forces. Here r²SCAN relaxes each crystal first and searches its magnetic orders. B3LYP then relaxes it again on a coarser k-mesh, and its energy is corrected to the usual mesh by the change that r²SCAN shows between the two. In HSE06, where we tested it, that leaves an error of about 2 meV per atom in an insulator, and up to 20 in a metal. Where both functionals give a crystal no moments and a gap of over 0.15 eV, and r²SCAN shows that the coarser mesh displaces its structure, that is corrected in the same way."}, "notes": ["B3LYP began from r²SCAN's result, and ran on a coarser k-mesh. Its energy is corrected to the usual mesh by the change that r²SCAN shows between the two, which in a metal leaves it uncertain by 5 to 20 meV per atom."], "caution": "Some of these results are doubtful; see the notes after them.", "values": {"volume_Å3_per_atom": 30.63, "density_g_per_cm3": 9.49, "formation_energy_eV_per_atom": 0.0, "band_gap_eV": 0.0, "magnetic_order": "ferromagnetic", "net_spin_moment_μB_per_formula_unit": 0.58, "largest_atomic_spin_moment_μB": 0.33}, "structure": {"cell": {"a": 3.533, "c": 5.665}, "sites": [["Lu", "2c", "1/3", "2/3", 0.25]], "relaxed_in": "B3LYP", "starting_structure": "a measured one from the Crystallography Open Database", "before_relaxation": {"space_group": "P6_3/mmc", "cell": {"a": 3.51, "c": 5.567}, "sites": [["Lu", "2c", "1/3", "2/3", 0.25]]}}, "measured": ["Measured at an unlisted temperature: a = 3.510 Å and c = 5.567 Å (Harris and Raynor, Journal of the Less-Common Metals 17, 336, 1969; COD 1538083). The relaxed volume is 3.1% larger."], "notes_on_the_results": {"notes": ["Relaxed Lu: space group P6_3/mmc, 2 atoms in the primitive cell, 30.63 Å³ per atom, 9.49 g/cm³", "Neighbours: Lu has 12 Lu (6 at 3.49 and 6 at 3.53 Å) [anticuboctahedron].", "Formation energy: 0.000 eV per atom, from hcp Lu (space group P6_3/mmc, ferromagnetic in the lowest state that our search found in B3LYP, unlike the real metal).", "Magnetism: undecided, since its best parallel and opposed orders are too close to rank. The results here are for the one that is ferromagnetic, with a net moment of 0.58 μB per formula unit (μ₀M = 0.222 T). The moments within atomic spheres, whose radii are about 0.4 of each atom's shortest bond and so grow with it, are Lu 0.33 μB. r²SCAN searched the magnetic orders from eight collinear starts, and its best with opposed spins was then relaxed in B3LYP too. In B3LYP that lies 12.3 meV per Lu above parallel spins, give or take 20 on these k-meshes, which is too little to rank them. In r²SCAN itself, the best order with opposed spins lies 11.7 meV per Lu above parallel spins.", "The d or f electrons can settle in several states. Started with a U on them, they end 28 meV per atom lower than from the usual start, which can lose such weak moments, before B3LYP moves any atom, and that state is given. The U with which the electrons were started isn't in the result. In a magnetic alloy or element, B3LYP has several states of the d orbitals, and one of lower symmetry may lie below this one. In our tests in HSE06 one did in four of eight such metals, by 0.04 to 0.21 eV per atom. Opposed spins can themselves lower the symmetry and reach such a state, so the difference between the two orders may be off by as much.", "r²SCAN had relaxed the crystal to 29.29 Å³ per atom.", "Band gap (B3LYP): none, so it is a metal."], "on_the_method": {"caveats": ["The U with which the electrons were started isn't in the result. In a magnetic alloy or element, B3LYP has several states of the d orbitals, and one of lower symmetry may lie below this one. In our tests in HSE06 one did in four of eight such metals, by 0.04 to 0.21 eV per atom. Opposed spins can themselves lower the symmetry and reach such a state, so the difference between the two orders may be off by as much."]}}, "run_times": {"this_calculation": ["r²SCAN single point, 9 runs: from 5 s (2 atoms, 196 k-points, spin-polarised) to 5.0 min (4 atoms, 576 k-points, spin-polarised, light settings) on 4 vCPUs, summing to 15 min.", "r²SCAN single point, 2 runs (spin-polarised): 26 s (4 atoms, 1,800 k-points) and 34 s (8 atoms, 288 k-points, light settings) on 16 vCPUs (AMD EPYC).", "r²SCAN relaxation (2 atoms, 2,025 k-points, spin-polarised, 4 steps): 51 s on 4 vCPUs (AMD EPYC).", "r²SCAN relaxation, 4 runs (spin-polarised): from 18 s (4 atoms, 484 k-points, 4 steps) to 2.2 min (4 atoms, 2,166 k-points, 5 steps) on 16 vCPUs (AMD EPYC), summing to 4.1 min.", "B3LYP single point, 3 runs (spin-polarised): from 2.4 min (2 atoms, 968 k-points) to 24 min (4 atoms, 484 k-points) on 16 vCPUs, summing to 30 min.", "B3LYP single point (2 atoms, 968 k-points, spin-polarised): 3.0 min on 16 vCPUs (Intel Xeon).", "B3LYP relaxation (2 atoms, 968 k-points, spin-polarised, 4 steps): 10 min on 16 vCPUs (Intel Xeon).", "r²SCAN single point, 2 runs (2 atoms, spin-polarised): 26 s (968 k-points) and 82 s (4,332 k-points) on 4 vCPUs (Intel Xeon).", "B3LYP relaxation (4 atoms, 484 k-points, spin-polarised, 4 steps): 31 min on 16 vCPUs (Intel Xeon).", "Together these used 22 vCPU-hours."]}}